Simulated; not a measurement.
{"formula": "Ba2RhAu", "space_group": "P2_1/m", "property": "Mössbauer parameters", "of": {"nucleus": "197Au"}, "method": {"name": "r²SCAN", "program": "dft", "known_error": "Those of linear gold(I) were 11 to 38% too small, and those of square-planar gold(III) up to 1.9 mm/s off, most of all where the measured one is near zero."}, "notes": ["Spin–orbit coupling is left out, which can move the gradients at and beside Au. In our tests it moved some heavy elements' by next to nothing, and Bi's in Bi₂Se₃ by over half.", "The line was fitted to shifts from −1.47 to +2.45 mm/s, so one outside that range may be further off."], "structure": {"cell": {"a": 6.456, "b": 4.548, "c": 8.998, "beta": 111.62}, "sites": [["Ba", "2e", 0.1935, 0.25, 0.4191], ["Ba", "2e", 0.7199, 0.25, 0.942], ["Rh", "2e", 0.1522, 0.25, 0.7812], ["Au", "2e", 0.6387, 0.25, 0.2865]], "relaxed_in": "r²SCAN", "starting_structure": "a calculated one from the Alexandria database"}, "values": {"sites": {"Au": {"isomer_shift_mm_per_s": null, "quadrupole_splitting_mm_per_s": 2.86, "Vzz_1e21_V_per_m2": 25.6, "asymmetry": 0.56, "Vzz_axis": "at 90° to its shortest bond (to Rh)"}}}, "ground_state": {"method": "r²SCAN", "program": "dft", "energy_above_hull_meV_per_atom": 25, "magnetic_order": "none"}, "notes_on_the_results": {"notes": ["The parameters are for atoms at rest. Velocities are for the γ ray of 77.3 keV. The splitting has the sign of eQVzz, for the ground level's tabulated quadrupole moment Q of +547 mb (Stone, IAEA, INDC(NDS)-0833, 2021).", "At Au the isomer shift comes out as +6.95 mm/s.", "By Löwdin's projections in the DFT code, Au's d orbitals hold 9.69 electrons, and dxy + dx²−y² − (dxz + dyz)/2 − dz² is −0.01, with z along the axis of Vzz. These counts move charge from anions to cations, so they compare only between sites with like neighbours, and to about 0.03 electron. A positive imbalance makes Vzz more positive, but uneven p orbitals, which aren't counted, often outweigh it.", "The isomer shift is against a source in Pt, from the density at the nucleus by a straight line that is fitted to the measured shifts of 12 sites. It misses those by nearly a fifth of their range, so the shift isn't given as a value."]}, "run_times": {"this_property": ["r²SCAN single point with electric field gradients (8 atoms, 1,584 k-points): 43 s on 16 vCPUs (Intel Xeon).", "r²SCAN single point with electric field gradients on a coarser k-mesh as a check (8 atoms, 756 k-points): 96 s on 4 vCPUs (Intel Xeon).", "r²SCAN single point (8 atoms, 336 k-points): 12 s on 16 vCPUs (AMD EPYC).", "Together these used 21 vCPU-minutes."]}}